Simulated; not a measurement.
{"formula": "CaEuAuN", "space_group": "Cmcm", "property": "magnetic ground state among collinear orders", "method": {"name": "r²SCAN", "program": "dft", "known_error": "On compounds whose moments are Eu's in our tests, it told rightly whether a magnet has a net moment or is an antiferromagnet in 40 of 65, gave a net moment to 25 of the 51 antiferromagnets, and gave moments to all 6 that have no magnetic order. Its competing phases and elements may have used any of our builds. Put on one zero, their energies agreed within 0.13 meV per atom in nine of ten, but about one magnetic run in fifty ended in another state."}, "notes": ["The moments are spins alone, and a site's is that within a sphere whose radius is about 0.4 of its atom's shortest bond.", "The values with spin–orbit coupling rest on a further run, with no atom moved and the spins started along c. All the others leave it out.", "The polarisation is averaged over about 0.1 eV.", "r²SCAN can make the volume of a compound of divalent Eu 5% too small. It also binds trivalent Eu too weakly, by about 0.6 eV for each Eu atom beyond its usual error, in our test against measurement.", "r²SCAN can choose the wrong magnetic order in a metal."], "caution": "Some of these results are doubtful; see the notes after them.", "structure": {"cell": {"a": 3.558, "b": 18.447, "c": 4.961}, "sites": [["Ca", "4c", 0, 0.2153, 0.25], ["Eu", "4c", 0, 0.3971, 0.25], ["Au", "4c", 0, 0.0438, 0.25], ["N", "4c", 0, 0.8056, 0.25]], "relaxed_in": "r²SCAN", "starting_structure": "a calculated one, made by putting other elements into a structure from the Materials Project or the Crystallography Open Database and relaxing it with the learned potential PET-OMat"}, "values": {"magnetic_order": "ferromagnetic", "kind_of_order_is_decided_in_this_method": false, "net_moment_μB_per_formula_unit": 6.88, "magnetisation_T": 0.98, "site_moments_μB": {"Eu": 6.52, "N": -0.09}, "spin_polarisation_at_fermi_level_percent": 87, "with_spin_orbit": {"sizes_of_spin_moments_μB": {"Eu": 6.47}, "net_spin_moment_μB_per_formula_unit": 6.87}, "without_it_on_the_same_k_points": {"sizes_of_spin_moments_μB": {"Eu": 6.52}, "net_spin_moment_μB_per_formula_unit": 6.9}, "list_of_orders": [{"order": "parallel spins", "energy_meV_per_magnetic_atom": 0}, {"order": "spins opposed in none of the Eu–Eu pairs at 3.56 Å, none at 4.54 Å and all at 6.23 Å", "energy_meV_per_magnetic_atom": 2.0}, {"order": "spins opposed in none of the Eu–Eu pairs at 3.56 Å, half at 4.54 Å and half at 6.23 Å", "energy_meV_per_magnetic_atom": 6.9}, {"order": "spins opposed in none of the Eu–Eu pairs at 3.56 Å, all at 4.54 Å and none at 6.23 Å", "energy_meV_per_magnetic_atom": 9.7}, {"order": "spins opposed in all of the Eu–Eu pairs at 3.56 Å, all at 4.54 Å and half at 6.23 Å", "energy_meV_per_magnetic_atom": 13.3}]}, "ground_state": {"method": "r²SCAN", "program": "dft", "energy_above_hull_meV_per_atom": 0}, "notes_on_the_results": {"notes": ["By their coarse meshes of k-points, the list's energies can be several meV off.", "The magnetic order is undecided, since the lowest states are too close to rank with confidence. One of them has opposed spins and no net moment, and the values are for another.", "This is the lowest state found from ten collinear starts. The list's distances and energies, per Eu, are from rougher runs with fewer k-points, on the structure relaxed from parallel spins. With the full k-points, and relaxed only where that promised a gain, the best other state lies 1.9 meV per Eu higher. The list leaves out further states, from +12.0 up.", "r²SCAN puts europium's filled 4f states too high, which often closes a gap, and then makes its magnetic order and spin polarisation unreliable. In that functional the crystal's electrons nearly fill whole bands, so the real one may well be a semiconductor.", "Spin–orbit coupling takes the ground state's density of states at the Fermi level from 0.59 to 1.01 per eV per atom. So large a change may come from a sharp peak, and is then unreliable."]}}